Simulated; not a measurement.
{"formula": "IrPtGa2", "space_group": "P4/mmm", "property": "plasma frequency and Fermi velocity", "method": {"name": "r²SCAN", "program": "The DFT code and BoltzTraP2 26.3.1", "known_error": "In our tests on 28 metals, its plasma frequencies missed the measured ones by 13% in the median and were mostly too high, most of all in the magnets Fe and FeSn, at 1.7 and 2.6 times the measured."}, "notes": ["BoltzTraP2 interpolated the bands from 774 irreducible k-points. The sums over the Fermi surface are at 300 K, without spin–orbit coupling. The plasma frequency is Drude's, unscreened. All electrons are taken to have one mean free path λ, which isn't calculated. Correlations that make electrons heavier are left out."], "values": {"plasma_frequency_eV": 7.03, "rms_fermi_velocity_1e5_m_per_s": 10.5, "resistivity_times_mean_free_path_1e-16_ohm_m2": 10.8, "lowest_plasma_frequency_eV": 5.65, "highest_plasma_frequency_eV": 9.18, "resistivity_times_mean_free_path_along_best_axis_1e-16_ohm_m2": 6.57, "resistivity_times_mean_free_path_along_worst_axis_1e-16_ohm_m2": 16.0}, "structure": {"cell": {"a": 4.036, "c": 3.515}, "sites": [["Ir", "1a", 0, 0, 0], ["Pt", "1c", 0.5, 0.5, 0], ["Ga", "2e", 0, 0.5, 0.5]], "relaxed_in": "r²SCAN", "starting_structure": "a calculated one from the Alexandria database"}, "ground_state": {"method": "r²SCAN", "program": "dft", "energy_above_hull_meV_per_atom": 103, "magnetic_order": "none"}, "notes_on_the_results": {"notes": ["The plasma frequency is 5.65 eV in the ab plane and 9.18 along c, with a root mean square of 7.03. On their own k-mesh, these sums have 0.25 states per eV and atom at the Fermi level.", "The resistivity times λ is 16.0 × 10⁻¹⁶ Ω m² in the ab plane and 6.57 along c, with a harmonic mean of 10.8."]}, "run_times": {"this_property": ["r²SCAN single point with band energies, 5 runs (4 atoms, 768 k-points): from 5 s (bands at 315 k-points) to 16 s (bands at 774 k-points) on 4 vCPUs, summing to 57 s.", "BoltzTraP2, band interpolation and Boltzmann transport, 3 runs (4 atoms, 3 bands): from 8 s (125 irreducible k-points) to 11 s (774 irreducible k-points) on 4 vCPUs (AMD EPYC), summing to 27 s.", "Together these used 5.6 vCPU-minutes."]}}